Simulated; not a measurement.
{"formula": "Li2MnS3", "space_group": "C2/m", "property": "band gap", "method": {"name": "HSE06, without phonons or spin–orbit coupling", "program": "dft", "known_error": "In our tests on 44 magnetic insulators of 3d metals, HSE06 missed the measured gap, mostly an edge of absorption, by 0.7 eV on average, and was usually too wide."}, "notes": ["HSE06's band edges were sought on its k-mesh, at points where the ground state's bands lie at or near their edges, and where its own levels pointed to a narrower gap. So a place that symmetry doesn't fix is usually taken from those bands, and is only rough.", "Coordinates of k are in the reciprocal axes of the conventional cell.", "The remaining notes are on the crystal's structure and ground state.", "r²SCAN can choose the wrong magnetic order, or give one to a crystal that really has none."], "structure": {"cell": {"a": 6.092, "b": 10.538, "c": 6.27, "beta": 109.09}, "sites": [["Li", "2a", 0, 0, 0], ["Li", "2d", 0, 0.5, 0.5], ["Li", "4g", 0, 0.3377, 0], ["Mn", "4h", 0, 0.1672, 0.5], ["S", "4i", 0.2129, 0, 0.7271], ["S", "8j", 0.2435, 0.1819, 0.277]], "relaxed_in": "r²SCAN", "starting_structure": "a calculated one, made by putting other elements into a structure from the Materials Project or the Crystallography Open Database and relaxing it with the learned potential PET-OMat"}, "values": {"band_gap_eV": 1.11, "gap_type": "indirect", "valence_top_at": "Γ", "conduction_bottom_at": "zone-boundary point k = (0.5, 0.5, 0)", "least_direct_gap_eV": 1.48, "least_direct_gap_at": "near k = (0.15, 0, −0.11)"}, "ground_state": {"method": "r²SCAN", "program": "dft", "energy_above_hull_meV_per_atom": 7, "band_gap_eV": 0.82, "magnetic_order": "antiferromagnetic"}, "run_times": {"this_property": ["HSE06 single point with band energies, 2 runs (12 atoms, 36 k-points, bands at 7 k-points, spin-polarised): 20 to 48 s each on 16 vCPUs.", "PBEsol+U single point, 6 runs (12 atoms, 18 k-points, spin-polarised): 8 to 19 s each on 4 vCPUs (Intel Xeon), summing to 64 s.", "PBEsol+U search for the lowest filling of the orbitals (12 atoms, 18 k-points, spin-polarised, light settings): 13 s on 4 vCPUs (Intel Xeon).", "Together these used 23 vCPU-minutes."]}}